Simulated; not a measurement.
{"formula": "Rb2CoCrS4", "space_group": "Fddd", "property": "band gap", "method": {"name": "HSE06, without phonons or spin–orbit coupling", "program": "dft", "known_error": "In our tests on 44 magnetic insulators of 3d metals, HSE06 missed the measured gap, mostly an edge of absorption, by 0.7 eV on average, and was usually too wide."}, "notes": ["HSE06 can open a false gap in a magnetic chalcogenide, pnictide or intermetallic compound of V, Cr, Fe, Co or Ni that is really a metal, or make a real gap far too wide: in one of our tests three times the measured one.", "Coordinates of k are in the reciprocal axes of the conventional cell.", "The remaining notes are on the crystal's structure and ground state.", "r²SCAN's large moments can open a gap in a chalcogenide or pnictide of Fe, Co or Ni that is really a metal, as FeSe is, though a real gap may also be over twice as wide.", "r²SCAN+rVV10 can choose the wrong magnetic order, or give one to a crystal that really has none."], "caution": "The crystal's structure or ground state is in some doubt; see the notes after the results.", "values": {"band_gap_eV": 0.94, "gap_type": "direct", "valence_top_at": "zone-boundary point k = (0, 1, 1)", "conduction_bottom_at": "zone-boundary point k = (0, 1, 1)", "least_direct_gap_eV": 0.94}, "structure": {"origin_choice": 2, "cell": {"a": 5.364, "b": 13.087, "c": 23.301}, "sites": [["Rb", "16g", 0.125, 0.125, 0.4469], ["Co", "8a", 0.125, 0.125, 0.125], ["Cr", "8b", 0.125, 0.125, 0.625], ["S", "32h", 0.1165, 0.2818, 0.9285]], "relaxed_in": "r²SCAN+rVV10", "starting_structure": "a calculated one from the Alexandria database"}, "ground_state": {"method": "r²SCAN+rVV10", "program": "dft", "energy_above_hull_meV_per_atom": 19, "band_gap_eV": 0.23, "magnetic_order": "ferrimagnetic", "kind_of_order_is_decided_in_this_method": false}, "notes_on_the_results": {"notes": ["Both edges belong to the minority spin.", "The conduction bands are as low at the zone-boundary point k = (0, 1, 0), to within 0.01 eV.", "HSE06 was started in more than one way, since it can stay in whichever state of an open shell it begins with.", "The run that is given began from a filling of the orbitals that a search in PBEsol+U had found, with a U on the d or f orbitals in its semilocal first stage alone.", "It ends 28 meV per atom below the state that HSE06 reaches from r²SCAN+rVV10's moments alone, on the same structure.", "The remaining notes are on the crystal's structure and ground state.", "The magnetic order is undecided, since the lowest states are too close to rank with confidence."]}, "run_times": {"this_property": ["HSE06 single point with band energies (16 atoms, 24 k-points, bands at 3 k-points, spin-polarised): 1.8 min on 16 vCPUs (Intel Xeon).", "PBEsol+U single point (16 atoms, 9 k-points, spin-polarised): 16 s on 4 vCPUs (Intel Xeon).", "PBEsol+U single point, 2 runs (16 atoms, 9 k-points, spin-polarised): 9 to 35 s each on 16 vCPUs (Intel Xeon).", "PBEsol+U search for the lowest filling of the orbitals (16 atoms, 9 k-points, spin-polarised, light settings): 2.4 min on 4 vCPUs (Intel Xeon).", "PBEsol+U single point (16 atoms, 9 k-points, spin-polarised): 14 s on 16 vCPUs (Intel Xeon).", "HSE06 single point with band energies (16 atoms, 24 k-points, bands at 3 k-points, spin-polarised): 2.2 min on 32 vCPUs (AMD EPYC).", "HSE06 single point with band energies (16 atoms, 24 k-points, bands at 4 k-points, spin-polarised): 8.8 min on 16 vCPUs (Intel Xeon).", "Together these used 4.4 vCPU-hours."]}}